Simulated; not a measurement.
{"formula": "HfNiCu", "space_group": "I4mm", "property": "electric field gradients and quadrupole couplings", "method": {"name": "r²SCAN", "program": "our DFT code", "known_error": "In our tests on 74 crystals, 83 quadrupole couplings of various elements lay typically 10% from the measured ones, and within 25% four times in five, though small ones can be far off."}, "notes": ["The gradients are for atoms at rest. Vzz is the tensor's principal value of largest size. A coupling is the size of eQVzz/h, for the isotope's tabulated quadrupole moment Q (Stone, IAEA, INDC(NDS)-0833, 2021).", "Spin–orbit coupling is left out, which can move the gradients at and beside Hf. In our tests it moved some heavy elements' by next to nothing, and Bi's in Bi₂Se₃ by over half.", "The gradient at Ni is less sure than the known error says. In our repeats of gradients over 0.3 × 10²¹ V/m² that passed our other checks, our DFT code's and VASP's sizes differed by over a quarter at 17 of 48 sites of Ni and 12 of 44 of Ir, against 4% of all others."], "caution": "Some of these results are doubtful; see the notes after them.", "values": {"sites": {"Hf": {"Vzz_1e21_V_per_m2": 5.23, "asymmetry": 0.0, "isotope": "177Hf", "quadrupole_coupling_size_MHz": 426, "highest_NQR_line_MHz": 91.3}, "Ni": {"Vzz_1e21_V_per_m2": -2.69, "asymmetry": 0.0, "isotope": "61Ni", "quadrupole_coupling_size_MHz": 10.5, "highest_NQR_line_MHz": 5.26}, "Cu": {"Vzz_1e21_V_per_m2": -1.5, "asymmetry": 0.0, "Vzz_axis": "along c (along its bonds to Hf and Ni)", "isotope": "63Cu", "quadrupole_coupling_size_MHz": 7.99, "highest_NQR_line_MHz": 4.0}}}, "structure": {"cell": {"a": 3.259, "c": 8.112}, "sites": [["Hf", "2a", 0, 0, 0], ["Ni", "2a", 0, 0, 0.3381], ["Cu", "2a", 0, 0, 0.676]], "relaxed_in": "r²SCAN", "starting_structure": "a calculated one from the Alexandria database"}, "ground_state": {"method": "r²SCAN", "program": "our DFT code", "energy_above_hull_meV_per_atom": 45, "magnetic_order": "none"}, "notes_on_the_results": {"notes": ["By Löwdin's projections, Cu's d orbitals hold 9.65 electrons, and dxy + dx²−y² − (dxz + dyz)/2 − dz² is +0.02, with z along the axis of Vzz. These counts move charge from anions to cations, so they compare only between sites with like neighbours, and to about 0.03 electron. A positive imbalance makes Vzz more positive, but uneven p orbitals, which aren't counted, often outweigh it.", "At Hf and Ni, a coarser mesh of k-points may change the gradient by up to a quarter, or by 0.04 × 10²¹ V/m² where it is small.", "The remaining notes are on the crystal's structure and ground state.", "The crystal lies 45 meV per atom above another structure of this formula, one built by analogy with a form of ScNiCu, in space group Cmcm."]}, "run_times": {"this_property": ["Our DFT code, r²SCAN single point with electric field gradients (3 atoms, 23,328 k-points): 48 s on 16 vCPUs (Intel Xeon).", "Our DFT code, r²SCAN single point with electric field gradients (3 atoms, 9,000 k-points): 73 s on 4 vCPUs (Intel Xeon).", "Our DFT code, r²SCAN single point (3 atoms, 4,800 k-points): 52 s on 4 vCPUs (Intel Xeon).", "Together these used 21 vCPU-minutes."]}}